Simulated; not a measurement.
{"formula": "Cu11Al9", "space_group": "C2/m", "property": "relaxed structure and formation energy", "method": {"name": "r²SCAN", "program": "dft", "known_error": "On alloys and other crystals with few anions or none in our tests, it missed measured formation enthalpies by 0.05 eV per atom and volumes by 1.5% on average. Its competing phases and elements may have used any of our builds. Put on one zero, their energies agreed within 0.13 meV per atom in nine of ten, but about one magnetic run in fifty ended in another state."}, "notes": ["A learned potential took the relaxation's first steps, and DFT finished it. No distortion of lower symmetry was looked for, except any that an order of spins or orbitals brings, so the crystal may be unstable against one.", "The hull is built from a list of measured and predicted phases of these elements, in the same method. Most of those were relaxed by a learned potential and then loosely by DFT, which in a few left the potential's cell as it was.", "In our tests the cohesive energies of 22 transition metals missed by 0.4 eV per atom on average, and a compound carries its elements' errors in proportion.", "The states at the Fermi level are averaged over about 0.1 eV.", "A label such as Cu1 counts that element's sites, in the structure's order.", "The formation energy is relative to fcc Cu and fcc Al."], "structure": {"cell": {"a": 11.956, "b": 4.051, "c": 11.927, "beta": 110.52}, "sites": [["Cu", "2a", 0, 0, 0], ["Cu", "4i", 0.0276, 0, 0.6363], ["Cu", "4i", 0.1134, 0, 0.8701], ["Cu", "4i", 0.2506, 0, 0.7495], ["Cu", "4i", 0.3892, 0, 0.6323], ["Cu", "4i", 0.4753, 0, 0.8652], ["Al", "2d", 0, 0.5, 0.5], ["Al", "4i", 0.124, 0, 0.2415], ["Al", "4i", 0.1755, 0, 0.5184], ["Al", "4i", 0.329, 0, 0.9789], ["Al", "4i", 0.3685, 0, 0.2453]], "relaxed_in": "r²SCAN", "before_relaxation": {"source": "a guess, made by putting other elements into another crystal's structure, and relaxing or resizing it with learned potentials", "space_group": "C2/m", "cell": {"a": 11.914, "b": 4.064, "c": 11.921, "beta": 110.46}, "sites": [["Cu", "2a", 0, 0, 0], ["Cu", "4i", 0.0268, 0, 0.6346], ["Cu", "4i", 0.1125, 0, 0.8689], ["Cu", "4i", 0.2509, 0, 0.7499], ["Cu", "4i", 0.3901, 0, 0.6329], ["Cu", "4i", 0.4757, 0, 0.8659], ["Al", "2d", 0, 0.5, 0.5], ["Al", "4i", 0.1246, 0, 0.242], ["Al", "4i", 0.1758, 0, 0.5186], ["Al", "4i", 0.329, 0, 0.9791], ["Al", "4i", 0.3676, 0, 0.2448]]}}, "values": {"formation_energy_eV_per_atom": -0.23, "energy_above_hull_meV_per_atom": 6, "cohesive_energy_eV_per_atom": 3.99, "band_gap_eV": 0.0, "states_at_fermi_level_per_eV_per_atom": 0.22, "unenhanced_sommerfeld_coefficient_mJ_per_K2_per_mol_of_atoms": 0.52, "density_g_per_cm3": 5.78, "volume_Å3_per_atom": 13.52, "magnetic_order": "none", "dimensions_of_bonding": 3, "is_polar": false, "nearest_neighbours_Å": {"Cu–Al": 2.39, "Cu–Cu": 2.39}, "neighbours": {"Cu1": "6 Cu (2 at 2.39 and 4 at 2.54 Å) and 6 Al (2 at 2.74 and 4 at 2.83 Å)", "Cu2 and Cu5": "7 Al at 2.39 to 2.75 Å and 4 Cu at 2.51 to 2.61 Å", "Cu3": "5 Cu at 2.39 to 2.61 Å and 6 Al at 2.45 to 2.68 Å", "Cu4": "6 Al at 2.49 to 2.58 Å and 4 Cu (1 at 2.51, 2 at 2.53 and 1 at 2.55 Å)", "Cu6": "5 Al at 2.42 to 2.64 Å and 6 Cu (2 at 2.54, 1 at 2.55 and 3 at 2.60 Å)", "Al1": "6 Cu (2 at 2.39 and 4 at 2.55 Å) and 6 Al (4 at 2.87 and 2 at 2.89 Å)", "Al2": "9 Cu at 2.46 to 2.74 Å and 2 Al at 2.91 and 3.14 Å", "Al3": "6 Cu at 2.44 to 2.64 Å and 5 Al (2 at 2.83, 2 at 2.87 and 1 at 3.14 Å)", "Al4": "8 Cu at 2.42 to 2.83 Å and 3 Al (2 at 2.93 and 1 at 3.04 Å)", "Al5": "8 Cu at 2.49 to 2.75 Å and 3 Al (1 at 2.89, 1 at 2.91 and 1 at 3.04 Å)"}, "lowest_mixture_of_other_formulas": [{"formula": "CuAl", "space_group": "C2/m", "share_of_atoms": 0.74, "formation_energy_eV_per_atom": -0.238, "structure_is_from": "the Materials Project"}, {"formula": "Cu9Al4", "space_group": "P-43m", "share_of_atoms": 0.26, "formation_energy_eV_per_atom": -0.23, "structure_is_from": "the Materials Project"}], "energy_above_that_mixture_meV_per_atom": 6}, "notes_on_the_results": {"notes": ["Another structure of this formula, one built by analogy with a form of Cu₁₁In₉, in space group P2/m, is level with the crystal, and has nearly the same volume.", "The relaxed crystal is itself among the listed phases, one built by analogy with a form of Cu₁₁In₉.", "No lower state came from starting with parallel spins."]}, "run_times": {"relaxation_and_ground_state": ["The learned potential PET-MAD, first guess at the structure, which DFT may not use (20 atoms): 20 s on 4 vCPUs (Intel Xeon).", "r²SCAN single point (20 atoms, 36 k-points, spin-polarised): 21 s on 4 vCPUs (Intel Xeon).", "r²SCAN single point, 4 runs (20 atoms): from 8 s (135 k-points, light settings) to 27 s (400 k-points) on 16 vCPUs (Intel Xeon), summing to 68 s.", "r²SCAN relaxation, 2 runs (20 atoms): 21 s (180 k-points, 5 steps) and 36 s (400 k-points, 4 steps) on 16 vCPUs (Intel Xeon).", "r²SCAN single point with band energies (20 atoms, 180 k-points, bands at 253 k-points): 34 s on 16 vCPUs (Intel Xeon).", "Together these used 45 vCPU-minutes."]}}